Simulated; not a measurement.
{"formula": "Li3Tl3MgCl8", "space_group": "R-3m", "property": "orbital make-up of the electronic states", "method": {"name": "r²SCAN+rVV10, with Löwdin's projections of the states", "program": "our DFT code", "known_error": "In our tests on 61 crystals, our DFT code and VASP agreed within 0.05 eV on a centre and 1 point on a share nine times in ten, but another choice of orbitals often changes a share by 10 to 60% of itself, and typically moves a centre by 0.1 eV, or by 0.3 for an early metal's d and 0.7 for a metal's p."}, "notes": ["Our DFT code projects the states on free atoms' orbitals, made orthogonal by Löwdin's method, and our own script averages over energy, so counts and shares are approximate.", "A shell's centre is the mean energy of the middle 80% of its filled states, over all its element's atoms, and its marks are the means around their 10% and 90% points. Its count includes its share of the bonds, so a formally empty shell has one too.", "Energies are from the valence-band top, and states are counted down to −17 eV. A shell may have gaps between its marks, so its centre is a mean and needn't be a level. Weight in a distant band can pull a mark far out, and the centre too.", "The shares of the highest filled and the lowest empty state are means over any states that are degenerate with them. Those within 0.3 eV can differ, since a flatter band nearby can outweigh that state.", "The rest of the states lies in shells that aren't named, such as most elements' outer s, or in no orbital, as between the atoms. Most metals' empty p shells aren't projected on, so their neighbours' counts and shares take in part of that weight.", "These states are calculated without spin–orbit coupling, which would split Tl 6p.", "The remaining notes are on the crystal's structure and ground state.", "Without spin–orbit coupling, the gap in r²SCAN+rVV10 of a halide of Tl or Pb is typically about 10% too narrow.", "With spin–orbit coupling a gap in r²SCAN+rVV10 is usually too narrow, so it needn't be nearer the real one than the gap without."], "values": {"filled_shells": {"Tl 6s": {"electrons_per_atom": 1.9, "centre_eV": -3.42, "lower_mark_eV": -5.3, "upper_mark_eV": -0.5}, "Tl 6p": {"electrons_per_atom": 0.8, "centre_eV": null, "lower_mark_eV": null, "upper_mark_eV": -1.7}, "Cl 3p": {"electrons_per_atom": 5.6, "centre_eV": -2.06, "lower_mark_eV": -3.5, "upper_mark_eV": -0.9}}, "shares_within_0.3_eV_of_the_valence_band_top_percent": {"Cl 3p": 77, "Tl 6s": 22, "the rest": 1}, "shares_within_0.3_eV_of_the_conduction_band_bottom_percent": {"Tl 6p": 75, "Cl 3p": 16, "Tl 6s": 1, "the rest": 8}, "shares_of_the_highest_filled_state_percent": {"Cl 3p": 78, "Tl 6s": 21, "the rest": 1}, "shares_of_the_lowest_empty_state_percent": {"Tl 6p": 77, "Cl 3p": 15, "the rest": 8}}, "structure": {"cell": {"a": 7.496, "c": 22.084}, "sites": [["Li", "9d", 0.5, 0, 0.5], ["Tl", "9e", 0.5, 0, 0], ["Mg", "3b", 0, 0, 0.5], ["Cl", "6c", 0, 0, 0.2293], ["Cl", "18h", 0.1626, 0.8374, 0.5625]], "relaxed_in": "r²SCAN+rVV10", "starting_structure": "a calculated one from the Alexandria database"}, "ground_state": {"method": "r²SCAN+rVV10", "program": "our DFT code", "energy_above_hull_meV_per_atom": 51, "magnetic_order": "none"}, "notes_on_the_results": {"notes": ["Part of Tl 6p lies far down, among the s bands, which pull its lower mark down to −14.3 eV, and can pull its centre too, which comes out at −4.98 eV, so neither is given as a value."]}, "run_times": {"this_property": ["Our DFT code, r²SCAN+rVV10 single point with density of states (15 atoms, 4×4×4 k-mesh, 9×9×9 k-mesh for the density of states): 20 s on 16 vCPUs (Intel Xeon)."]}}